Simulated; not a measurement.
{"formula": "Ba2AgCuSe2F2", "space_group": "P-4m2", "property": "band gap", "method": {"name": "HSE06, without phonons or spin–orbit coupling, but for the values that name the coupling", "program": "dft", "known_error": "In our tests on 80 compounds of Cu or Ag, HSE06 missed the measured gap by 0.35 eV on average, and was usually too narrow."}, "structure": {"cell": {"a": 4.302, "c": 9.312}, "sites": [["Ag", "1a", 0, 0, 0], ["Ba", "2g", 0, 0.5, 0.3354], ["Cu", "1b", 0.5, 0.5, 0], ["Se", "2g", 0, 0.5, 0.8316], ["F", "1c", 0.5, 0.5, 0.5], ["F", "1d", 0, 0, 0.5]], "relaxed_in": "r²SCAN", "starting_structure": "a calculated one from the Open Quantum Materials Database"}, "values": {"band_gap_eV": 2.41, "gap_type": "direct", "valence_top_at": "Γ", "conduction_bottom_at": "Γ", "least_direct_gap_eV": 2.41, "band_gap_with_spin_orbit_eV": 2.36}, "ground_state": {"method": "r²SCAN", "program": "dft", "energy_above_hull_meV_per_atom": 27, "band_gap_eV": 1.73, "magnetic_order": "none"}, "notes_on_the_results": {"notes": ["The gap with spin–orbit coupling is HSE06's, less the 0.05 eV that the coupling takes from the gap in r²SCAN on this structure."]}, "run_times": {"this_property": ["HSE06 single point (8 atoms, 64 k-points): 16 s on 16 vCPUs (AMD EPYC).", "r²SCAN+SOC single point with band energies (8 atoms, 64 k-points, with a search for the band edges over many further k-points): 31 s on 16 vCPUs (AMD EPYC).", "Together these used 13 vCPU-minutes.", "Of these, the runs added for a study of the band edges with spin–orbit coupling (methods run: r²SCAN+SOC) used 8.3 vCPU-minutes.", "A calculation may also rest on runs that weren't added for it."]}}